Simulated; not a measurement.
{"what": "Decomposition of Ti(CH3)2Cp2 in the gas", "formula": "TiC12H16", "abbreviations": {"Cp": "cyclopentadienyl, C5H5"}, "about": "The first step by which one uncharged molecule falls into two, in the gas, which competes with atomic layer deposition. Routes of several steps, chains of radicals, reactions between molecules and those on surfaces weren't searched, and any of them can be far faster. The molecule is a precursor, a co-reactant or a possible by-product of a cycle that deposits a conductor, and may never have been made. Formulas show which atoms are joined, and no multiple bonds.", "method": {"program": "The DFT code, in Gaussian basis sets, with all electrons and scalar relativity (X2C), but for the values that are marked as in plane waves.", "search": "The learned potential OrbMol-v2 searched each species' shapes, conformers and spins. It also ranked the breaking of every bond outside a ring, and the usual eliminations, in which an atom or group moves through a ring of up to six to another that then leaves. It sought the saddles of up to six with low products. DFT followed the loss of each ligand from a metal, and what the potential found likeliest of the rest. Retro-ene steps, those that break two bonds of a ring, and most within one alkyl group weren't searched.", "structures": "The lowest few forms of each low spin, and the saddles, were relaxed in PBE0-D3(BJ), which also gave the harmonic vibrations. That used x2c-TZVPPall on C and H, and the energies' basis on other atoms.", "energies": "Single points on those structures, each with a search for lower electronic states, in x2c-TZVPPall (quadruple zeta from K on) with added diffuse functions, and with no counterpoise correction. Open shells are unrestricted, and so is a singlet where that lowers it. Each species has the spin that is lowest in ωB97M-V, which is the main method, and a saddle has the molecule's. ωB97M(2) is a double hybrid, which can fail badly for a partly filled d shell.", "CCSD(T)": "On restricted Hartree–Fock orbitals, in x2c-TZVPPall, plus MP2's change on going to x2c-QZVPPall with added diffuse functions. Hf to Hg instead have cc-pwCVTZ-PP and cc-pwCVQZ-PP, with core potentials. The valence is correlated, with any shells just under it. It isn't extrapolated to a complete basis.", "plane_waves": "Four functionals that are used on metals' surfaces are shown for comparison, and enter no rate. They are PAW single points on the same structures and spins, with 10 Å or more between periodic images, and cutoffs centred on 510 or 570 eV. RPBE has no dispersion, and optB88-vdW is close kin to rev-vdW-DF2, so their agreement shows little.", "thermal_terms": "An ideal gas of rigid rotors with unscaled harmonic vibrations, in one conformer. The entropy of modes under about 100 cm⁻¹ is damped by Grimme's formula. All the methods share these terms, and the spin–orbit shift.", "charges_and_bond_orders": "Intrinsic charges come from the DFT code's own form of intrinsic atomic orbitals, and bond orders are Wiberg–Mayer indices in similar orbitals.", "rates": "A channel with a saddle has transition-state theory's rate, with no tunnelling. One without is a rough ceiling, as no path was calculated: the equilibrium constant, times the rate at which its products would rejoin at every collision of hard spheres 5 Å across. That ceiling and kT/h cap every channel. A barrier to rejoining, a change of spin or the need to line up can make the real rate lower by powers of ten. Each is then slowed to 100 Pa of N2 by Lindemann and Hinshelwood's formula, with strong collisions and harmonic states. They're forward rates alone, and an error of 10 kJ/mol changes one 8-fold at 300 °C. The shared entropies' error can be tenfold too, and isn't in the spread."}, "check_against_measurements": "On 30 measured transition metals' bond enthalpies (nearly all to F, Cl or methyl, and none of them to Zr or Hf), ωB97M-V is off by a mean of 18 kJ/mol (4.8%), and passes the marks that were set beforehand. A check on 9 measured activation energies (of β-hydride elimination from alkyls of B, Al and Ga, and of the decay of SiH4, Si2H6 and GeH4) missed its marks, as only 5 gave a saddle in PBE0. With ωB97M-V added for such saddles, 9 of the same cases give one, and ωB97M-V is off by a mean of 10 kJ/mol (6.3%), and most on Si2H6, whose saddle lies under its products. Its changes between like molecules are 83% off, and too few are clear for a verdict. Against 5 measured rates of silanes' and aluminium alkyls' eliminations at high pressure, the rates were off by a mean factor of 18.1 in ωB97M-V, 19.8 in PBE0-D3(BJ) and 86.0 in r²SCAN-D4. As free-energy barriers, in ωB97M-V, 8 differences between them of over 0.2 eV (0.68 on average) were 29% off, and 100% had the right sign. So ωB97M-V missed our pass mark (tenfold, with differences under 50% off and 85% right in sign). No transition metal's rate was checked, nor the slowing at low pressure.", "searched": {"starts_of_the_molecule": 36, "channels_ranked_by_the_learned_potential": 12, "saddles_sought": 3, "saddles_that_it_found": 3}, "doubts": ["Some of these results are doubtful; see the notes after them."], "channels": [{"reaction": "Ti(CH3)2Cp2 → Ti(CH3)Cp2 + CH3", "how": "a ligand leaves the metal", "products_less_the_molecule": {"enthalpy_at_298_K_kJ_per_mol": {"ωB97M-V": 166.0, "PBE0-D3(BJ)": 165.7, "r²SCAN-D4": 171.1, "ωB97M(2)": 190.0, "CCSD(T)": 190.3}, "agreement": "They agree on its sign, and span 25 kJ/mol, or 15% of ωB97M-V's.", "the_same_in_plane_waves": {"rev-vdW-DF2": 198.3, "r²SCAN+rVV10": 173.4, "optB88-vdW": 195.6, "RPBE": 146.7}, "PBE0-D3(BJ)_entropy_at_298_K_and_1_bar_J_per_mol_K": 180}, "ceiling_on_the_forward_rate_at_300_°C": {"log10_per_s_in_100_Pa_of_N2": {"ωB97M-V": 4.1, "PBE0-D3(BJ)": 4.1, "r²SCAN-D4": 3.7, "ωB97M(2)": 1.9, "CCSD(T)": 1.9}, "in_ωB97M-V": {"at_high_pressure": {"log10_per_s": 4.1, "Arrhenius_energy_kJ_per_mol": 161, "log10_of_the_prefactor_per_s": 18.8}, "log10_of_the_share_of_10_Pa_of_this_reactant_that_this_step_alone_would_split_at_equilibrium": -0.9}}}, {"reaction": "Ti(CH3)2Cp2 → Ti(CH2)Cp2 + CH4", "how": "H moves from C to C through a ring of 4 atoms, and the bond between that C and Ti breaks", "products_less_the_molecule": {"enthalpy_at_298_K_kJ_per_mol": {"ωB97M-V": 89.6, "PBE0-D3(BJ)": 88.3, "r²SCAN-D4": 89.5, "ωB97M(2)": 76.2, "CCSD(T)": 74.2}, "agreement": "They agree on its sign, and span 15 kJ/mol, or 17% of ωB97M-V's.", "the_same_in_plane_waves": {"rev-vdW-DF2": 81.0, "r²SCAN+rVV10": 92.7, "optB88-vdW": 85.1, "RPBE": 41.4}, "PBE0-D3(BJ)_entropy_at_298_K_and_1_bar_J_per_mol_K": 135}, "saddle": {"notes": "It's the lowest of 32 tries with the learned potential, refined in PBE0-D3(BJ). Only the potential's own saddle, which lies close by, was followed downhill to both sides.", "over_the_molecule": {"enthalpy_at_298_K_kJ_per_mol": {"ωB97M-V": 140.8, "PBE0-D3(BJ)": 122.6, "r²SCAN-D4": 119.0, "ωB97M(2)": 114.3, "CCSD(T)": 112.7}, "agreement": "They agree on its sign, and span 28 kJ/mol, or 20% of ωB97M-V's.", "the_same_in_plane_waves": {"rev-vdW-DF2": 106.3, "r²SCAN+rVV10": 119.7, "optB88-vdW": 113.5, "RPBE": 112.2}, "PBE0-D3(BJ)_entropy_at_298_K_and_1_bar_J_per_mol_K": -18}, "in_PBE0-D3(BJ)": {"imaginary_wavenumber_cm⁻¹": 1236, "breaking": [{"bond": "C–H", "length_Å": 1.578, "PBE0_order": 0.33}, {"bond": "Ti–C", "length_Å": 2.416, "PBE0_order": 0.44}], "forming": [{"bond": "C–H", "length_Å": 1.385, "PBE0_order": 0.46}], "atoms_Å": "Ti 0.000 0.000 0.000; C -1.776 1.586 -0.412; H -1.112 2.425 -0.211; H -2.609 1.645 0.290; H -2.160 1.700 -1.426; C -1.361 -1.336 -0.398; H -1.587 -1.721 -1.392; H -2.036 -1.778 0.335; H -1.714 0.202 -0.439; C -0.266 1.112 2.094; H -0.734 2.082 2.138; C 1.104 0.866 1.926; H 1.875 1.612 1.822; C 1.295 -0.537 1.908; H 2.238 -1.046 1.799; C 0.040 -1.152 2.073; H -0.146 -2.212 2.094; C -0.927 -0.132 2.176; H -1.991 -0.276 2.275; C 2.064 -0.452 -1.067; H 2.839 -0.991 -0.546; C 1.054 -1.024 -1.862; H 0.911 -2.076 -2.042; C 0.252 0.024 -2.355; H -0.627 -0.086 -2.969; C 0.780 1.244 -1.880; H 0.385 2.227 -2.083; C 1.896 0.953 -1.083; H 2.513 1.672 -0.568"}}, "forward_rate_at_300_°C": {"log10_per_s_in_100_Pa_of_N2": {"ωB97M-V": -0.7, "PBE0-D3(BJ)": 0.9, "r²SCAN-D4": 1.3, "ωB97M(2)": 1.7, "CCSD(T)": 1.8}, "in_ωB97M-V": {"at_high_pressure": {"log10_per_s": -0.7, "Arrhenius_energy_kJ_per_mol": 144, "log10_of_the_prefactor_per_s": 12.4}, "log10_of_the_share_of_10_Pa_of_this_reactant_that_this_step_alone_would_split_at_equilibrium": 0.0}}}, {"reaction": "Ti(CH3)2Cp2 → TiCp2 + C2H6", "how": "C and C join and leave the same Ti", "products_less_the_molecule": {"enthalpy_at_298_K_kJ_per_mol": {"ωB97M-V": -6.3, "PBE0-D3(BJ)": -1.1, "r²SCAN-D4": 33.5, "ωB97M(2)": 30.3, "CCSD(T)": 41.6}, "agreement": "They disagree on its sign, and span 48 kJ/mol, or 758% of ωB97M-V's.", "the_same_in_plane_waves": {"rev-vdW-DF2": 56.2, "r²SCAN+rVV10": 36.6, "optB88-vdW": 59.9, "RPBE": -14.4}, "spin–orbit_shift_within_those_kJ_per_mol (only degenerate radicals' and atoms' first-order lowering)": -1.1, "PBE0-D3(BJ)_entropy_at_298_K_and_1_bar_J_per_mol_K": 176}, "spin": "Reaching the products' lowest spins needs a change of spin, whose crossing wasn't calculated.", "saddle": {"notes": "It's the lowest of 32 tries with the learned potential, refined in PBE0-D3(BJ). Only the potential's own saddle, which lies close by, was followed downhill to both sides.", "over_the_molecule": {"enthalpy_at_298_K_kJ_per_mol": {"ωB97M-V": 157.2, "PBE0-D3(BJ)": 156.2, "r²SCAN-D4": 161.5, "ωB97M(2)": 156.4, "CCSD(T)": 157.3}, "agreement": "They agree on its sign, and span 5 kJ/mol, or 3% of ωB97M-V's.", "the_same_in_plane_waves": {"rev-vdW-DF2": 145.4, "r²SCAN+rVV10": 161.5, "optB88-vdW": 151.0, "RPBE": 155.1}, "PBE0-D3(BJ)_entropy_at_298_K_and_1_bar_J_per_mol_K": -10}, "in_PBE0-D3(BJ)": {"imaginary_wavenumber_cm⁻¹": 604, "breaking": [{"bond": "Ti–C", "length_Å": 2.466, "PBE0_order": 0.45}, {"bond": "Ti–C", "length_Å": 2.016, "PBE0_order": 0.69}], "forming": [{"bond": "C–C", "length_Å": 1.992, "PBE0_order": 0.53}], "atoms_Å": "Ti 0.000 0.000 0.000; C -1.836 0.688 -0.469; H -0.975 1.549 -0.318; H -2.578 0.916 0.290; H -2.239 0.878 -1.459; C -2.029 -1.293 -0.537; H -1.949 -1.578 -1.581; H -1.668 -2.090 0.108; H -3.073 -1.112 -0.290; C -0.514 0.839 2.215; H -1.170 1.687 2.337; C 0.878 0.905 1.992; H 1.475 1.802 1.967; C 1.345 -0.420 1.851; H 2.370 -0.711 1.691; C 0.239 -1.298 1.945; H 0.268 -2.374 1.882; C -0.904 -0.506 2.189; H -1.914 -0.871 2.288; C 1.858 -1.028 -1.070; H 2.428 -1.784 -0.551; C 0.710 -1.257 -1.844; H 0.271 -2.218 -2.057; C 0.258 0.001 -2.317; H -0.596 0.167 -2.954; C 1.132 0.998 -1.828; H 1.064 2.058 -2.012; C 2.115 0.361 -1.052; H 2.909 0.853 -0.511"}}, "forward_rate_at_300_°C": {"log10_per_s_in_100_Pa_of_N2": {"ωB97M-V": -1.9, "PBE0-D3(BJ)": -1.8, "r²SCAN-D4": -2.3, "ωB97M(2)": -1.8, "CCSD(T)": -1.9}, "in_ωB97M-V": {"at_high_pressure": {"log10_per_s": -1.9, "Arrhenius_energy_kJ_per_mol": 159, "log10_of_the_prefactor_per_s": 12.6}, "log10_of_the_share_of_10_Pa_of_this_reactant_that_this_step_alone_would_split_at_equilibrium": 0.0}}}, {"reaction": "Ti(CH3)2Cp2 → Ti(CH3)2Cp + Cp", "how": "a ligand leaves the metal", "products_less_the_molecule": {"enthalpy_at_298_K_kJ_per_mol": {"ωB97M-V": 307.6, "PBE0-D3(BJ)": 310.1, "r²SCAN-D4": 320.9, "ωB97M(2)": 351.2, "CCSD(T)": 348.4}, "agreement": "They agree on its sign, and span 44 kJ/mol, or 14% of ωB97M-V's.", "the_same_in_plane_waves": {"rev-vdW-DF2": 339.4, "r²SCAN+rVV10": 327.5, "optB88-vdW": 334.9, "RPBE": 247.4}, "PBE0-D3(BJ)_entropy_at_298_K_and_1_bar_J_per_mol_K": 259}, "ceiling_on_the_forward_rate_at_300_°C": {"log10_per_s_in_100_Pa_of_N2": {"ωB97M-V": -5.2, "PBE0-D3(BJ)": -5.4, "r²SCAN-D4": -6.4, "ωB97M(2)": -9.2, "CCSD(T)": -8.9}, "in_ωB97M-V": {"at_high_pressure": {"log10_per_s": -5.2, "Arrhenius_energy_kJ_per_mol": 299, "log10_of_the_prefactor_per_s": 22.0}, "log10_of_the_share_of_10_Pa_of_this_reactant_that_this_step_alone_would_split_at_equilibrium": -5.5}}}], "these_channels_together": {"conditions": "10 Pa of the vapour in 100 Pa of N2. In ωB97M-V at 300 °C the fastest is Ti(CH3)2Cp2 → Ti(CH3)Cp2 + CH3, which has only a ceiling. It's for single molecules, with no oligomer counted.", "fastest_of_them_at_300_°C": "the same in every method", "log10_of_the_ceiling_on_the_forward_rate_per_s": {"100 °C": {"ωB97M-V": -3.8, "PBE0-D3(BJ)": -3.8, "r²SCAN-D4": -4.3, "ωB97M(2)": -4.1, "CCSD(T)": -3.8}, "200 °C": {"ωB97M-V": 1.0, "PBE0-D3(BJ)": 1.0, "r²SCAN-D4": 0.5, "ωB97M(2)": -0.6, "CCSD(T)": -0.4}, "300 °C": {"ωB97M-V": 4.1, "PBE0-D3(BJ)": 4.1, "r²SCAN-D4": 3.7, "ωB97M(2)": 2.1, "CCSD(T)": 2.2}, "400 °C": {"ωB97M-V": 6.0, "PBE0-D3(BJ)": 6.0, "r²SCAN-D4": 5.8, "ωB97M(2)": 4.5, "CCSD(T)": 4.4}}, "spread_across_methods_in_powers_of_ten": {"100 °C": 0.6, "200 °C": 1.6, "300 °C": 2.0, "400 °C": 1.6}, "°C_at_which_the_ceiling_on_the_forward_rate_reaches_0.01_per_s": {"ωB97M-V": 130, "PBE0-D3(BJ)": 130, "r²SCAN-D4": 145, "ωB97M(2)": 155, "CCSD(T)": 145}, "°C_at_which_Ti(CH3)2Cp2 → Ti(CH3)Cp2 + CH3_alone_would_split_1%_of_10_Pa_of_its_reactant_at_equilibrium": {"ωB97M-V": 230, "PBE0-D3(BJ)": 225, "r²SCAN-D4": 245, "ωB97M(2)": 300, "CCSD(T)": 300}}, "species": [{"species": "Ti(CH3)2Cp2", "spin_in_ωB97M-V": "singlet", "in_PBE0-D3(BJ)": {"ligands": [{"ligand": "CH3", "count": 2, "distances_Å": {"Ti–C": [2.148]}, "summed_bond_order": 0.8, "intrinsic_charge_e": -0.35}, {"ligand": "Cp", "count": 2, "distances_Å": {"Ti–C": [2.366, 2.376, 2.397, 2.401, 2.41]}, "summed_bond_order": 1.2, "intrinsic_charge_e": -0.28}], "centre's_charge_e": {"intrinsic": 1.25, "Bader": 1.82}, "dipole_moment_D": 1.71, "highest_filled_level_eV": -6.64, "orbital_gap_eV": 5.26, "zero_point_energy_kJ_per_mol": 635.1, "entropy_at_298_K_J_per_mol_K": 463, "atoms_Å": "Ti 0.000 0.000 0.000; C -1.492 1.489 -0.413; H -1.114 2.509 -0.302; H -2.336 1.366 0.270; H -1.855 1.378 -1.437; C -1.378 -1.606 -0.365; H -1.768 -1.535 -1.382; H -0.919 -2.593 -0.249; H -2.216 -1.545 0.333; C -0.272 1.112 2.106; H -0.760 2.072 2.136; C 1.102 0.889 1.896; H 1.854 1.651 1.768; C 1.321 -0.508 1.909; H 2.271 -1.001 1.785; C 0.082 -1.139 2.113; H -0.092 -2.202 2.141; C -0.900 -0.138 2.231; H -1.959 -0.303 2.348; C 1.972 -0.761 -1.062; H 2.612 -1.465 -0.556; C 0.914 -1.086 -1.932; H 0.583 -2.080 -2.183; C 0.339 0.113 -2.384; H -0.525 0.198 -3.022; C 1.047 1.185 -1.807; H 0.830 2.232 -1.943; C 2.059 0.648 -0.993; H 2.776 1.211 -0.418"}}, {"species": "Ti(CH3)Cp2", "spin_in_ωB97M-V": "doublet", "spins_relaxed_in_DFT": ["doublet"], "in_PBE0-D3(BJ)": {"ligands": [{"ligand": "CH3", "count": 1, "distances_Å": {"Ti–C": [2.16]}, "summed_bond_order": 0.76, "intrinsic_charge_e": -0.44}, {"ligand": "Cp", "count": 2, "distances_Å": {"Ti–C": [2.341, 2.36, 2.36, 2.387, 2.387]}, "summed_bond_order": 1.16, "intrinsic_charge_e": -0.37}], "centre's_charge_e": {"intrinsic": 1.17, "Bader": 1.63}, "atoms_Å": "Ti 0.000 0.000 0.000; C 0.760 1.659 1.157; H 1.168 1.291 2.106; H 1.601 2.115 0.619; H 0.044 2.450 1.386; C 1.046 -1.621 -1.405; H 0.647 -1.823 -2.387; C 0.681 -2.278 -0.213; H -0.048 -3.069 -0.124; C 1.403 -1.698 0.847; H 1.341 -1.979 1.887; C 2.219 -0.680 0.306; H 2.888 -0.044 0.862; C 1.996 -0.632 -1.088; H 2.467 0.044 -1.785; C -1.666 0.515 -1.587; H -1.400 0.712 -2.614; C -1.785 1.473 -0.560; H -1.582 2.528 -0.651; C -2.153 0.806 0.624; H -2.279 1.265 1.592; C -2.264 -0.569 0.339; H -2.534 -1.345 1.039; C -1.969 -0.747 -1.031; H -1.967 -1.687 -1.559"}}, {"species": "CH3", "spin_in_ωB97M-V": "doublet", "in_PBE0-D3(BJ)": {"bond_lengths_Å": {"C–H": [1.08]}, "atoms_Å": "C 0.000 0.000 0.000; H 0.208 0.568 0.894; H -0.318 -1.029 0.076; H 0.110 0.460 -0.970"}}, {"species": "Ti(CH3)2Cp", "spin_in_ωB97M-V": "doublet", "spins_relaxed_in_DFT": ["doublet"], "in_PBE0-D3(BJ)": {"ligands": [{"ligand": "CH3", "count": 2, "distances_Å": {"Ti–C": [2.108]}, "summed_bond_order": 0.78, "intrinsic_charge_e": -0.45}, {"ligand": "Cp", "count": 1, "distances_Å": {"Ti–C": [2.342, 2.356, 2.356, 2.392, 2.392]}, "summed_bond_order": 1.1, "intrinsic_charge_e": -0.39}], "centre's_charge_e": {"intrinsic": 1.29, "Bader": 1.7}, "atoms_Å": "Ti 0.000 0.000 0.000; C -1.781 -1.123 -0.092; H -2.101 -1.311 0.942; H -1.690 -2.090 -0.596; H -2.587 -0.573 -0.591; C 0.555 0.598 1.938; H 1.443 1.204 2.114; H 0.653 -0.327 2.525; H -0.312 1.139 2.346; C 0.307 1.258 -1.968; H -0.434 1.981 -2.271; C 1.439 1.515 -1.165; H 1.694 2.462 -0.714; C 2.147 0.310 -1.007; H 3.039 0.174 -0.414; C 1.459 -0.701 -1.711; H 1.751 -1.738 -1.782; C 0.327 -0.112 -2.317; H -0.412 -0.625 -2.912"}}, {"species": "Cp", "spin_in_ωB97M-V": "doublet", "in_PBE0-D3(BJ)": {"bond_lengths_Å": {"C–H": [1.08], "C–C": [1.36, 1.37, 1.42, 1.44, 1.47]}, "atoms_Å": "C 0.000 0.000 0.000; H 0.212 0.166 -1.048; C 0.111 0.969 1.029; H 0.420 1.994 0.902; C -0.247 0.355 2.200; H -0.275 0.806 3.182; C -0.596 -1.044 1.906; H -0.916 -1.769 2.640; C -0.442 -1.245 0.572; H -0.614 -2.160 0.027"}}, {"species": "Ti(CH2)Cp2", "spin_in_ωB97M-V": "singlet", "spins_relaxed_in_DFT": ["singlet", "triplet"], "other_low_spins'_electronic_energies_over_it_kJ_per_mol": {"triplet": {"ωB97M-V": 38.6, "PBE0-D3(BJ)": 38.3, "r²SCAN-D4": 45.2, "ωB97M(2)": 73.0}}, "in_PBE0-D3(BJ)": {"ligands": [{"ligand": "CH2", "count": 1, "distances_Å": {"Ti–C": [1.919]}, "summed_bond_order": 1.6, "intrinsic_charge_e": -0.46}, {"ligand": "Cp", "count": 2, "distances_Å": {"Ti–C": [2.334, 2.334, 2.35, 2.35, 2.374]}, "summed_bond_order": 1.18, "intrinsic_charge_e": -0.35}], "centre's_charge_e": {"intrinsic": 1.17, "Bader": 1.72}, "atoms_Å": "Ti 0.000 0.000 0.000; C 0.990 1.476 0.722; H 1.294 1.583 1.766; H 1.340 2.341 0.154; C 0.701 -1.051 1.963; H 1.667 -0.822 2.382; C -0.510 -0.377 2.247; H -0.630 0.454 2.920; C -1.532 -0.987 1.483; H -2.571 -0.692 1.463; C -0.960 -2.040 0.743; H -1.480 -2.685 0.053; C 0.419 -2.072 1.027; H 1.137 -2.753 0.595; C 0.511 -0.540 -2.229; H 1.223 -1.323 -2.445; C -0.880 -0.707 -2.088; H -1.418 -1.638 -2.170; C -1.439 0.547 -1.775; H -2.484 0.743 -1.583; C -0.396 1.501 -1.744; H -0.502 2.552 -1.538; C 0.815 0.826 -2.025; H 1.794 1.272 -2.071"}}, {"species": "CH4", "spin_in_ωB97M-V": "singlet", "in_PBE0-D3(BJ)": {"bond_lengths_Å": {"C–H": [1.09]}, "atoms_Å": "C 0.000 0.000 0.000; H 0.445 -0.873 -0.475; H -1.022 0.125 -0.354; H -0.004 -0.137 1.080; H 0.582 0.885 -0.251"}}, {"species": "TiCp2", "spin_in_ωB97M-V": "triplet", "spins_relaxed_in_DFT": ["singlet", "triplet"], "other_low_spins'_electronic_energies_over_it_kJ_per_mol": {"broken-symmetry singlet": {"ωB97M-V": 26.1, "PBE0-D3(BJ)": 25.3, "r²SCAN-D4": 27.4, "ωB97M(2)": 25.4}}, "in_PBE0-D3(BJ)": {"ligands": [{"ligand": "Cp", "count": 2, "distances_Å": {"Ti–C": [2.328, 2.344, 2.357, 2.385, 2.393]}, "summed_bond_order": 1.03, "intrinsic_charge_e": -0.52}], "centre's_charge_e": {"intrinsic": 1.03, "Bader": 1.34}, "atoms_Å": "Ti 0.000 0.000 0.000; C -0.892 -2.070 -0.643; H -0.791 -2.430 -1.656; C 0.022 -2.290 0.417; H 0.939 -2.856 0.359; C -0.506 -1.676 1.578; H -0.054 -1.674 2.559; C -1.740 -1.083 1.235; H -2.385 -0.531 1.902; C -1.978 -1.326 -0.132; H -2.841 -0.995 -0.692; C 1.975 1.331 0.141; H 2.834 1.004 0.708; C 1.746 1.083 -1.227; H 2.397 0.528 -1.887; C 0.514 1.671 -1.581; H 0.069 1.665 -2.565; C -0.024 2.288 -0.425; H -0.942 2.854 -0.376; C 0.884 2.076 0.641; H 0.776 2.440 1.652"}}, {"species": "C2H6", "spin_in_ωB97M-V": "singlet", "in_PBE0-D3(BJ)": {"bond_lengths_Å": {"C–H": [1.09], "C–C": [1.52]}, "atoms_Å": "C 0.000 0.000 0.000; H -0.835 0.075 -0.699; H 0.750 -0.650 -0.455; H 0.440 0.995 0.092; C -0.451 -0.534 1.348; H -0.893 -1.528 1.256; H -1.201 0.117 1.803; H 0.384 -0.609 2.047"}}], "relaxed_again_in_plane_waves": {"method": "From the same search, relaxed in rev-vdW-DF2 with the spin held, and with vibrations by finite differences. Its entropy is harmonic, at 1 bar, with softer modes raised to 50 cm⁻¹.", "species": [{"species": "Ti(CH3)2Cp2", "in_rev-vdW-DF2": {"spin": "singlet", "entropy_at_298_K_J_per_mol_K": 473, "wavenumbers_cm⁻¹_(imaginary_as_negative)": "25 55 151 189 192 203 216 236 238 248 270 283 301 319 406 459 469 523 526 591 594 600 602 667 686 794 798 801 802 808 814 832 832 834 838 885 894 899 901 1006 1010 1012 1015 1052 1058 1061 1061 1111 1122 1134 1134 1252 1254 1369 1370 1374 1374 1393 1398 1401 1404 1434 1436 1438 1439 2919 2921 2997 2998 3010 3013 3135 3138 3139 3141 3149 3153 3156 3156 3164 3166"}}]}, "notes_on_the_results": {"doubts": ["ωB97M-V's barrier of Ti(CH3)2Cp2 → Ti(CH2)Cp2 + CH4 is 28 kJ/mol above CCSD(T)'s 122 (both electronic), so the main value is unsure.", "ωB97M-V's energy of Ti(CH3)2Cp2 → TiCp2 + C2H6 is 48 kJ/mol below CCSD(T)'s 40 (both electronic), so the main value is unsure.", "ωB97M-V's energy of Ti(CH3)2Cp2 → Ti(CH3)2Cp + Cp is 41 kJ/mol below CCSD(T)'s 372 (both electronic), so the main value is unsure."]}, "run_times": ["search over shapes, conformers and spins, with the learned potential OrbMol-v2, 2 runs (25 to 29 atoms): 166 to 188 s each on 16 vCPUs (AMD EPYC).", "rev-vdW-DF2 relaxations and vibrations in plane waves, in the DFT code (29 atoms): 1,214 s on 16 vCPUs (AMD EPYC).", "single points in four functionals in plane waves, in the DFT code, 6 runs (24 to 29 atoms): 82 to 151 s each on 16 vCPUs (AMD EPYC).", "PBE0-D3(BJ) relaxations and vibrations, in the DFT code, 3 runs (24 to 29 atoms): 178 to 605 s each on 16 vCPUs (AMD EPYC).", "single points in four functionals, with PBE0's charges and bond orders, in the DFT code, 6 runs (24 to 29 atoms): 214 to 550 s each on 16 vCPUs (AMD EPYC).", "survey of the ways to fall apart, with the learned potential OrbMol-v2 (29 atoms): 113 s on 16 vCPUs (AMD EPYC).", "CCSD(T) in a triple-zeta basis, and MP2 in a quadruple-zeta one, in the DFT code, 5 runs (21 to 29 atoms): 43 to 177 s each on one H200.", "search over shapes, conformers and spins, with the learned potential OrbMol-v2, 7 runs (4 to 24 atoms): 13 to 325 s each on 4 vCPUs (AMD EPYC, Intel Xeon).", "PBE0-D3(BJ) relaxations and vibrations, in the DFT code, 4 runs (4 to 10 atoms): 8 to 33 s each on 4 vCPUs (AMD EPYC).", "single points in four functionals, with PBE0's charges and bond orders, in the DFT code, 4 runs (4 to 10 atoms): 8 to 36 s each on 4 vCPUs (AMD EPYC).", "CCSD(T) in a triple-zeta basis, and MP2 in a quadruple-zeta one, in the DFT code, 3 runs (4 to 8 atoms): 4 to 8 s each on 4 vCPUs (AMD EPYC).", "single points in four functionals in plane waves, in the DFT code, 6 runs (4 to 21 atoms): 52 to 494 s each on 8 vCPUs (AMD EPYC).", "PBE0-D3(BJ) relaxations and vibrations, in the DFT code, 2 runs (19 to 21 atoms): 337 to 1,585 s each on 8 vCPUs (AMD EPYC).", "single points in four functionals, with PBE0's charges and bond orders, in the DFT code, 3 runs (19 to 21 atoms): 369 to 1,037 s each on 8 vCPUs (AMD EPYC).", "CCSD(T) in a triple-zeta basis, and MP2 in a quadruple-zeta one, in the DFT code, in which at least one calculation stopped for want of memory (19 atoms): 480 s on 16 vCPUs (AMD EPYC).", "CCSD(T) in a triple-zeta basis, and MP2 in a quadruple-zeta one, in the DFT code (19 atoms): 2,482 s on 32 vCPUs (AMD EPYC).", "CCSD(T) in a triple-zeta basis, and MP2 in a quadruple-zeta one, in the DFT code (10 atoms): 84 s on 8 vCPUs (AMD EPYC).", "search for a saddle point, with the learned potential OrbMol-v2, 3 runs (29 atoms): 715 to 952 s each on 16 vCPUs (AMD EPYC).", "PBE0-D3(BJ) saddle search and vibrations, in the DFT code, 2 runs (29 atoms): 226 to 247 s each on 16 vCPUs (AMD EPYC).", "CCSD(T) in a triple-zeta basis, and MP2 in a quadruple-zeta one, in the DFT code (29 atoms): 79 s on one H100."]}